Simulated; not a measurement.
{"formula": "Rb2AgCuF6", "space_group": "Fm-3m", "property": "relaxed structure and formation energy", "method": {"name": "r²SCAN", "program": "dft", "known_error": "On oxides and halides in our tests, it missed measured formation enthalpies by 0.07 eV per atom and volumes by 1% on average. Its competing phases and elements may have used any of our builds. Put on one zero, their energies agreed within 0.13 meV per atom in nine of ten, but about one magnetic run in fifty ended in another state."}, "notes": ["A learned potential took the relaxation's first steps, and DFT finished it. No distortion of lower symmetry was looked for, except any that an order of spins or orbitals brings, so the crystal may be unstable against one.", "The hull is built from a list of measured and predicted phases of these elements, in the same method. Most of those were relaxed by a learned potential and then loosely by DFT, which in a few left the potential's cell as it was.", "In our tests the cohesive energies of 22 transition metals missed by 0.4 eV per atom on average, and a compound carries its elements' errors in proportion.", "The formation energy is relative to bcc Rb, fcc Ag, fcc Cu and F₂ molecules.", "Our list of phases has no other structure of this formula, so none was compared.", "A non-collinear magnetic order, of which none was calculated, may be lower.", "Its gap is called direct or indirect in the zone of the magnetic cell, which is twice as large as the crystal's primitive cell and folds its bands.", "r²SCAN can choose the wrong magnetic order, or give one to a crystal that really has none."], "caution": "Some of these results are doubtful; see the notes after them.", "values": {"formation_energy_eV_per_atom": -2.254, "energy_above_hull_meV_per_atom": 0, "cohesive_energy_eV_per_atom": 3.61, "band_gap_eV": 0.45, "gap_is_direct": false, "least_direct_gap_eV": 0.48, "density_g_per_cm3": 5.0, "volume_Å3_per_atom": 15.17, "magnetic_order": "antiferromagnetic", "kind_of_order_is_decided_in_this_method": true, "net_moment_μB_per_formula_unit": 0.0, "dimensions_of_bonding": 3, "is_polar": false, "nearest_neighbours_Å": {"Cu–F": 1.93, "Ag–F": 2.3, "Rb–F": 3.0}, "neighbours": {"Rb": "12 F at 3.00 Å [RbF₁₂ cuboctahedron]", "Ag": "6 F at 2.30 Å [AgF₆ octahedron]", "Cu": "6 F at 1.93 Å [CuF₆ octahedron]", "F": "1 Cu at 1.93 Å, 1 Ag at 2.30 Å (Cu–F–Ag 180°) and 4 Rb at 3.00 Å"}, "shortest_distances_of_other_pairs_Å": {"Rb–Ag": 3.67, "Rb–Cu": 3.67}, "lowest_mixture_of_other_formulas": [{"formula": "Rb4Ag3CuF12", "space_group": "Im-3m", "share_of_atoms": 0.667, "formation_energy_eV_per_atom": -2.164, "structure_is_from": "Alexandria"}, {"formula": "RbCuF3", "space_group": "I4/mcm", "share_of_atoms": 0.333, "formation_energy_eV_per_atom": -2.38, "structure_is_from": "the Materials Project"}], "energy_above_that_mixture_meV_per_atom": -18}, "structure": {"cell": {"a": 8.465}, "sites": [["Rb", "8c", 0.25, 0.25, 0.25], ["Ag", "4a", 0, 0, 0], ["Cu", "4b", 0.5, 0.5, 0.5], ["F", "24e", 0.2719, 0, 0]], "relaxed_in": "r²SCAN", "before_relaxation": {"source": "a calculated one from the Open Quantum Materials Database", "space_group": "Fm-3m", "cell": {"a": 8.335}, "sites": [["Rb", "8c", 0.25, 0.25, 0.25], ["Ag", "4a", 0, 0, 0], ["Cu", "4b", 0.5, 0.5, 0.5], ["F", "24e", 0.2645, 0, 0]]}}, "notes_on_the_results": {"notes": ["Through its 6 F, Ag shares corners with 6 Cu. Through its 6 F, Cu shares corners with 6 Ag. That count leaves out Rb.", "The relaxed crystal is itself among the listed phases, one from OQMD.", "In its magnetic order, a distortion strains the crystal by up to 0.8% and shifts atoms by up to 0.02 Å, which is averaged out in the structure that is given.", "Without a U, the gap in r²SCAN of a compound with moments on an open d shell can be several times too narrow."]}, "run_times": {"relaxation_and_ground_state": ["The learned potential PET-MAD, first guess at the structure, which DFT may not use (10 atoms): 19 s on 4 vCPUs (Intel Xeon).", "r²SCAN single point, 9 runs: from 3 s (10 atoms, 5×5×5 k-mesh, light settings) to 9 s (20 atoms, 64 k-points, spin-polarised, light settings) on 4 vCPUs (AMD EPYC), summing to 60 s.", "r²SCAN single point, 2 runs (20 atoms, 256 k-points, spin-polarised): 17 to 24 s each on 16 vCPUs (Intel Xeon).", "r²SCAN relaxation (10 atoms, 5×5×5 k-mesh, spin-polarised, 5 steps): 10 s on 4 vCPUs (AMD EPYC).", "r²SCAN relaxation (20 atoms, 64 k-points, spin-polarised, 5 steps): 11 s on 16 vCPUs (Intel Xeon).", "r²SCAN single point with band energies, 2 runs (20 atoms, 256 k-points, spin-polarised): 28 s (bands at 66 k-points) and 34 s (bands at 27 k-points) on 16 vCPUs (Intel Xeon).", "Together these used 36 vCPU-minutes."]}}